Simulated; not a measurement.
{"formula": "C20H20N6O8Zn", "space_group": "P-1", "property": "band gap", "method": {"name": "HSE06, without phonons or spin–orbit coupling, but for the values that name the coupling", "program": "dft", "known_error": ""}, "notes": ["Coordinates of k are in the reciprocal axes of the conventional cell."], "structure": {"cell": {"a": 6.204, "b": 6.762, "c": 12.774, "alpha": 100.28, "beta": 92.47, "gamma": 113.64}, "sites": [["Zn", "1a", 0, 0, 0], ["C", "2i", 0.0348, 0.1084, 0.2419], ["C", "2i", 0.1303, 0.1495, 0.3475], ["C", "2i", 0.1885, 0.6779, 0.4054], ["C", "2i", 0.2122, 0.6582, 0.2062], ["C", "2i", 0.318, 0.6872, 0.3185], ["C", "2i", 0.3742, 0.2152, 0.3706], ["C", "2i", 0.401, 0.202, 0.1831], ["C", "2i", 0.4447, 0.2711, 0.6579], ["C", "2i", 0.4841, 0.2513, 0.4812], ["C", "2i", 0.4886, 0.7539, 0.7136], ["O", "2i", 0.0111, 0.4256, 0.8138], ["O", "2i", 0.1989, 0.8131, 0.9693], ["O", "2i", 0.2509, 0.2815, 0.9497], ["O", "2i", 0.3557, 0.7226, 0.1399], ["N", "2i", 0.166, 0.1297, 0.1605], ["N", "2i", 0.286, 0.7095, 0.5053], ["N", "2i", 0.3445, 0.2407, 0.5589], ["H", "2i", 0.0026, 0.6483, 0.3947], ["H", "2i", 0.0172, 0.1284, 0.4106], ["H", "2i", 0.1542, 0.9468, 0.7802], ["H", "2i", 0.114, 0.6735, 0.917], ["H", "2i", 0.1675, 0.339, 0.9049], ["H", "2i", 0.2527, 0.7717, 0.0336], ["H", "2i", 0.298, 0.6959, 0.699], ["H", "2i", 0.333, 0.2659, 0.7215], ["H", "2i", 0.3912, 0.2862, 0.9162], ["H", "2i", 0.5019, 0.2183, 0.1156]], "relaxed_in": "r²SCAN+rVV10", "starting_structure": "a measured one from the Crystallography Open Database"}, "values": {"band_gap_eV": 3.85, "gap_type": "indirect", "valence_top_at": "zone-boundary point k = (0.5, 0, 0)", "conduction_bottom_at": "zone-boundary point k = (0, 0, 0.5)", "least_direct_gap_eV": 3.88, "least_direct_gap_at": "zone-boundary point k = (0, 0, 0.5)", "band_gap_with_spin_orbit_eV": 3.85}, "ground_state": {"method": "r²SCAN+rVV10", "program": "dft", "energy_above_hull_meV_per_atom": 184, "band_gap_eV": 2.84, "magnetic_order": "none"}, "notes_on_the_results": {"notes": ["Spin–orbit coupling doesn't change the gap in r²SCAN on this structure, and so is taken not to change HSE06's."]}, "run_times": {"this_property": ["HSE06 single point with band energies (55 atoms, 24 k-points, bands at 7 k-points): 43 s on 32 vCPUs (Intel Xeon).", "r²SCAN single point, 2 runs (55 atoms): 17 s (24 k-points) and 22 s (96 k-points) on 16 vCPUs (Intel Xeon).", "r²SCAN single point with band energies, 3 runs (55 atoms, 24 k-points): from 7 s (bands at 15 k-points) to 67 s (bands at 113 k-points) on 16 vCPUs, summing to 1.7 min.", "r²SCAN+SOC single point with band energies (55 atoms, 24 k-points, with a search for the band edges over many further k-points): 45 s on 16 vCPUs (Intel Xeon).", "Together these used 73 vCPU-minutes.", "Of these, the runs added for a study of the band edges with spin–orbit coupling (methods run: r²SCAN, r²SCAN+SOC) used 50 vCPU-minutes.", "A calculation may also rest on runs that weren't added for it."]}}